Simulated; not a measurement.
{"material": "amorphous Si₉₀Mg₁₀ oxide", "family": "silicate glasses and oxynitrides", "design": {"base": "Si", "second": "Mg", "second_percent": 10, "third": null, "third_percent": 0, "fourth": null, "fourth_percent": 0, "nitrogen": 0}, "nominal_atomic_percent": {"Mg": 3.45, "O": 65.52, "Si": 31.03}, "method": "One cell of this glass, which learned potentials quenched from the melt and DFT then relaxed. One cell's values scatter about the glass's. Springs kept the hot anions from pairing. So fast a quench leaves more disorder than a real glass has, and the composition may really crystallise or unmix. VASP then calculated the cells in r²SCAN+rVV10 at one k-point, without spin. A cell counts as relaxed if no force is over 0.15 eV/Å. A learned potential proposes how the ions follow a strain or a field, and directions in which it slides are pinned. That can leave one cell's modulus a fifth too high. The moduli are Voigt's averages, an upper bound. Neighbours are counted within 1.32 times the cation's usual distance to its three nearest anions, and their means are over the cations. The mean bond length averages each kind of bond's median. The formation energy is from the elements' crystals and molecules, whose runs had their own cutoff and k-meshes, with no correction. The electrons' responses are plain r²SCAN's. The spectrum is of independent electrons on a finer mesh, with the empty bands raised by HSE06's shift. Tauc's line is fitted where α is 30,000 to 200,000 per cm, and no gap is given where it ends well below the cells' lowest transitions. The index is at 633 nm, from ε∞ in a finite field, with that spectrum's dispersion.", "check_against_measurements": {"summary": "Against measurements on dense films and bulk glasses of oxides and oxynitrides, this method's mean error, and its root-mean-square error in a change, were: density 1% low and 5% (45 cases); Young's modulus 18% low and 21% (29 cases); index 1% high and 3% (34 cases); dielectric constant κ 3% low and 37% (76 cases); Tauc gap 13% low and 23% (31 cases, and 1 with no value). Over amorphous materials of all sorts, they were 1% high and 2% for 50 bond lengths, and 1% high and 13% for 53 coordination numbers. No formation energy or thermal conductivity was compared.", "properties": {"density": {"bar": "met", "least_change_taken_as_resolved": "12%"}, "Young's modulus": {"bar": "missed, with an error in a change of 21% (23% among films), against a bar of 11% and 64% for predicting no change", "least_change_taken_as_resolved": "26%"}, "refractive index": {"bar": "missed, with an error in a change of 4.1% among films, against a bar of 3.5% and 19% for predicting no change", "least_change_taken_as_resolved": "7%"}, "dielectric constant κ": {"bar": "missed, with an error in a change of 37% (45% among films), against a bar of 15% and 90% for predicting no change", "least_change_taken_as_resolved": "57%"}, "Tauc gap": {"bar": "missed, with an error in a change of 23%, against a bar of 9% and 39% for predicting no change", "least_change_taken_as_resolved": "26%"}, "mean bond length": {"bar": "missed, with an error in a change of 2.7% among films, against a bar of 2% and 22% for predicting no change", "least_change_taken_as_resolved": "4%"}, "mean coordination number": {"bar": "missed, with an error in a change of 13% (15% among films), against a bar of 10% and 69% for predicting no change", "least_change_taken_as_resolved": "17%"}}}, "atoms_in_the_cell": {"Mg": 3, "O": 65, "Si": 31}, "density_g_per_cm3": 2.424, "youngs_modulus_gpa": 77.531, "mean_coordination": 4.0, "mean_bond_length_angstrom": 1.652, "formation_energy_ev_per_atom": -2.977, "static_dielectric_constant": 4.542, "refractive_index": 1.508, "tauc_gap_ev": 7.219, "bulk_modulus_gpa": 49.037, "shear_modulus_gpa": 31.351, "electronic_dielectric_constant": 2.25, "hse06_gap_between_levels_at_gamma_ev": 6.109, "failures": [], "structure_from_the_learned_potential": {"cubic_cell_side_angstrom": 11.094, "positions_angstrom": {"Mg": [[4.225, 9.378, 3.179], [4.014, 9.923, 0.217], [1.405, 10.31, 1.443]], "O": [[2.828, 8.969, 4.394], [0.587, 5.892, 9.443], [9.153, 6.532, 0.598], [4.563, 8.084, 6.596], [9.814, 2.089, 9.443], [7.252, 1.891, 8.729], [8.084, 1.717, 2.808], [4.825, 10.738, 6.32], [7.435, 8.731, 10.224], [5.861, 1.665, 4.978], [4.778, 5.89, 1.958], [8.294, 9.069, 7.593], [0.7, 10.344, 8.385], [0.858, 5.352, 4.475], [3.812, 3.36, 5.499], [0.492, 7.601, 0.477], [4.384, 5.448, 7.02], [6.892, 7.012, 8.346], [9.825, 7.985, 2.647], [5.373, 3.901, 3.561], [0.342, 7.923, 4.799], [11.03, 3.994, 7.699], [2.293, 6.304, 2.525], [5.085, 2.996, 7.717], [10.911, 5.439, 2.045], [4.958, 0.274, 10.519], [2.751, 6.372, 11.085], [8.461, 3.907, 4.45], [0.615, 9.818, 3.087], [10.19, 4.284, 10.816], [9.13, 9.124, 5.054], [8.035, 1.923, 0.183], [5.739, 10.277, 3.871], [2.518, 3.656, 7.689], [9.245, 6.49, 4.683], [8.594, 10.945, 9.794], [0.876, 1.566, 7.186], [3.896, 8.284, 1.437], [1.776, 8.062, 9.251], [11.083, 6.419, 6.857], [1.122, 2.779, 9.645], [9.192, 5.753, 8.443], [11.01, 2.153, 0.804], [6.95, 4.478, 8.811], [8.688, 4.132, 1.887], [10.446, 2.634, 3.307], [3.407, 10.736, 1.947], [7.533, 5.405, 6.356], [1.581, 3.691, 2.479], [6.898, 5.95, 3.755], [2.116, 10.167, 10.684], [7.41, 10.915, 5.881], [2.394, 6.782, 6.089], [7.589, 10.652, 1.15], [3.257, 9.878, 8.227], [1.035, 10.4, 5.723], [9.85, 11.044, 6.778], [3.467, 2.056, 0.841], [1.51, 1.141, 2.381], [5.839, 1.596, 1.505], [5.783, 9.412, 8.402], [5.383, 2.942, 10.315], [3.726, 1.784, 3.533], [9.647, 9.217, 0.395], [4.487, 6.335, 4.537]], "Si": [[0.561, 2.439, 2.263], [9.808, 7.935, 4.24], [10.754, 5.518, 8.159], [6.156, 3.078, 8.904], [3.155, 1.212, 2.183], [7.648, 5.65, 7.965], [7.377, 1.154, 1.462], [4.565, 9.535, 7.345], [7.13, 8.577, 8.621], [1.176, 5.211, 2.884], [0.93, 6.531, 5.576], [9.688, 5.065, 1.038], [4.751, 2.658, 4.392], [1.125, 2.932, 8.015], [8.885, 3.084, 3.129], [8.657, 10.043, 6.336], [0.357, 0.03, 7.002], [5.951, 0.031, 5.182], [10.822, 2.836, 10.451], [3.952, 3.878, 7.005], [10.067, 7.809, 1.057], [3.999, 6.696, 6.042], [4.907, 1.684, 0.133], [1.342, 9.449, 4.435], [8.019, 5.43, 4.815], [8.383, 1.44, 9.771], [1.948, 9.672, 9.155], [3.46, 6.735, 1.446], [1.406, 6.957, 10.351], [8.269, 9.893, 10.972], [5.359, 5.511, 3.434]]}}, "structure_relaxed_by_dft": {"cubic_cell_side_angstrom": 11.076, "positions_angstrom": {"Mg": [[4.221, 9.365, 3.166], [4.014, 9.901, 0.213], [1.414, 10.286, 1.434]], "O": [[2.837, 8.949, 4.389], [0.578, 5.875, 9.433], [9.131, 6.523, 0.595], [4.575, 8.081, 6.578], [9.8, 2.077, 9.427], [7.23, 1.88, 8.718], [8.064, 1.705, 2.82], [4.8, 10.732, 6.286], [7.41, 8.711, 10.212], [5.864, 1.668, 4.965], [4.781, 5.883, 1.944], [8.293, 9.042, 7.588], [0.692, 10.329, 8.367], [0.857, 5.338, 4.474], [3.813, 3.365, 5.485], [0.499, 7.588, 0.479], [4.393, 5.445, 7.013], [6.849, 7.005, 8.331], [9.811, 7.97, 2.646], [5.379, 3.896, 3.545], [0.353, 7.913, 4.792], [10.985, 3.988, 7.686], [2.292, 6.294, 2.52], [5.055, 2.981, 7.718], [10.888, 5.428, 2.048], [4.955, 0.276, 10.503], [2.751, 6.349, 11.06], [8.45, 3.897, 4.462], [0.622, 9.786, 3.072], [10.168, 4.27, 10.803], [9.122, 9.112, 5.05], [8.02, 1.909, 0.19], [5.743, 10.265, 3.845], [2.496, 3.682, 7.656], [9.248, 6.474, 4.687], [8.579, 10.918, 9.779], [0.88, 1.572, 7.165], [3.886, 8.273, 1.43], [1.77, 8.047, 9.231], [11.071, 6.422, 6.854], [1.125, 2.779, 9.625], [9.161, 5.765, 8.431], [11.003, 2.134, 0.803], [6.931, 4.467, 8.797], [8.664, 4.12, 1.891], [10.428, 2.623, 3.307], [3.405, 10.716, 1.939], [7.501, 5.406, 6.346], [1.584, 3.681, 2.472], [6.907, 5.95, 3.737], [2.12, 10.15, 10.663], [7.383, 10.878, 5.887], [2.401, 6.769, 6.077], [7.568, 10.626, 1.157], [3.25, 9.859, 8.203], [1.035, 10.387, 5.708], [9.83, 11.038, 6.763], [3.447, 2.054, 0.839], [1.505, 1.126, 2.397], [5.821, 1.596, 1.513], [5.784, 9.428, 8.376], [5.373, 2.946, 10.311], [3.719, 1.787, 3.53], [9.632, 9.203, 0.396], [4.497, 6.323, 4.527]], "Si": [[0.562, 2.426, 2.267], [9.799, 7.922, 4.238], [10.721, 5.517, 8.149], [6.138, 3.071, 8.895], [3.144, 1.208, 2.185], [7.617, 5.648, 7.954], [7.358, 1.146, 1.472], [4.561, 9.534, 7.322], [7.113, 8.566, 8.608], [1.175, 5.2, 2.882], [0.933, 6.52, 5.572], [9.662, 5.056, 1.04], [4.752, 2.66, 4.381], [1.115, 2.941, 7.995], [8.867, 3.074, 3.137], [8.644, 10.023, 6.333], [0.354, 0.038, 6.984], [5.944, 0.034, 5.163], [10.808, 2.826, 10.436], [3.942, 3.881, 6.995], [10.054, 7.794, 1.057], [4.007, 6.691, 6.031], [4.893, 1.686, 0.14], [1.349, 9.43, 4.426], [8.012, 5.424, 4.813], [8.368, 1.432, 9.755], [1.942, 9.655, 9.133], [3.457, 6.72, 1.436], [1.405, 6.939, 10.332], [8.251, 9.869, 10.959], [5.369, 5.508, 3.417]]}}, "run_times": ["melt and quench on the learned potential PET-MAD-S 1.6, 4 runs (99 to 101 atoms): 3,915 to 6,703 s each on 4 vCPUs (AMD EPYC, Intel Xeon).", "r²SCAN+rVV10 relaxation in VASP, 6 runs (99 to 101 atoms): 216 to 407 s each on 16 vCPUs (AMD EPYC, Intel Xeon).", "r²SCAN response to a field in VASP, 4 runs (99 to 101 atoms): 1,406 to 1,574 s each on 16 vCPUs (AMD EPYC).", "r²SCAN+rVV10 force constants in VASP, 4 runs (99 to 101 atoms): 446 to 697 s each on 16 vCPUs (AMD EPYC, Intel Xeon).", "r²SCAN+rVV10 elastic constants in VASP, 6 runs (99 to 101 atoms): 618 to 1,498 s each on 16 vCPUs (AMD EPYC, Intel Xeon).", "HSE06 levels in VASP, 4 runs (99 to 101 atoms): 126 to 330 s each on 16 vCPUs (AMD EPYC, Intel Xeon).", "r²SCAN optical spectrum in VASP, 4 runs (99 to 101 atoms): 366 to 690 s each on 16 vCPUs (AMD EPYC).", "melt and quench on the learned potential PET-MAD-S 1.6 (with VASP's single points, to correct its pressure), 2 runs (99 to 101 atoms): 9,168 to 9,471 s each on 4 vCPUs (AMD EPYC).", "r²SCAN response to a field in VASP (again, by damped steps, as the Born charges had missed their sum rule), 2 runs (99 to 101 atoms): 947 to 2,259 s each on 16 vCPUs (AMD EPYC, Intel Xeon)."]}